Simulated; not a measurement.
{"formula": "MgSiS3", "space_group": "P2_1/m", "property": "band gap under pressure", "method": {"name": "r²SCAN+rVV10, from cells of slightly less and more volume with the shape and atoms relaxed, at 0 K", "program": "dft", "known_error": "In our tests of r²SCAN on nine mostly stiff crystals without moments, the gap's dE/d ln V was on average 1.0 eV from the measured one and its dE/dP 7 meV per GPa, though a soft crystal's error per GPa can be many times that."}, "notes": ["Its molecules, chains or layers are only weakly bound to one another, so the modulus, and any slope per GPa, is rough.", "The remaining notes are on the crystal's structure and ground state.", "The gap in r²SCAN+rVV10 is typically 20 to 30% too narrow, by our tests."], "caution": "Some of these results are doubtful; see the notes after them.", "values": {"gap_slope_with_pressure_meV_per_GPa": 29.3, "gap_slope_with_log_volume_eV": -0.64, "least_direct_gap_slope_with_log_volume_eV": 0.19, "hydrostatic_bulk_modulus_GPa": 21.7}, "structure": {"cell": {"a": 5.985, "b": 3.513, "c": 10.283, "beta": 96.76}, "sites": [["Mg", "2e", 0.0999, 0.25, 0.1653], ["Si", "2e", 0.3228, 0.25, 0.7377], ["S", "2e", 0.1961, 0.25, 0.9208], ["S", "2e", 0.6623, 0.25, 0.7193], ["S", "2e", 0.8382, 0.25, 0.3661]], "relaxed_in": "r²SCAN+rVV10", "starting_structure": "a calculated one from the Alexandria database"}, "ground_state": {"method": "r²SCAN+rVV10", "program": "dft", "energy_above_hull_meV_per_atom": 106, "band_gap_eV": 2.4, "magnetic_order": "none"}, "notes_on_the_results": {"notes": ["With 2% less and more volume (steps of 0.02 in ln V), and the shape and atoms relaxed, the pressure changes by +0.48 and −0.39 GPa, which is a bulk modulus of 21.7 GPa. Each 1% of volume changes a by 0.19%, b by 0.11% and c by 0.66%, and the angles too.", "The r²SCAN+rVV10 gap changes by +9 meV when squeezed and by −17 meV when stretched, so dE/d ln V is −0.64 eV and dE/dP is 29.3 meV per GPa. The two sides differ, so that slope is rough.", "The least direct gap changes by −5 meV when squeezed and by +3 meV when stretched, so its dE/d ln V is 0.19 eV and its dE/dP is −8.8 meV per GPa.", "A slope of under 1 eV in the volume is within the method's error, so even its sign is unsure."]}, "run_times": {"this_property": ["r²SCAN+rVV10 relaxation in a fixed cell, 9 runs (10 atoms, 180 k-points): from 8 s (1 step) to 22 s (5 steps) on 16 vCPUs, summing to 2.1 min.", "r²SCAN+rVV10 single point with band energies, 3 runs (10 atoms, 48 k-points, bands at 44 k-points): 12 to 24 s each on 4 vCPUs (Intel Xeon), summing to 60 s.", "Together these used 37 vCPU-minutes."]}}